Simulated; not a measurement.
{"defect": "Al in place of In", "passivant": "H", "place": "1.1 Å into the bixbyite In₂O₃ from interface 1, bixbyite In₂O₃(001) under amorphous Al₂O₃", "stack": "amorphous Al₂O₃ on bixbyite In₂O₃(001)", "series": ["H beside Al on the In site of bixbyite In₂O₃ in a stack of amorphous Al₂O₃ on bixbyite In₂O₃(001), by its depth at interface 1, bixbyite In₂O₃(001) under amorphous Al₂O₃"], "model": "The clean cell has 230 atoms and is 10.2 × 10.2 Å in the plane. It repeats 15 Å of bixbyite In₂O₃ and 12 Å of amorphous Al₂O₃, with no vacuum. The periodic stack has 15 Å of bixbyite In₂O₃(001), at its own lattice, and 12 Å of amorphous Al₂O₃, with two abrupt interfaces and no hydrogen. The glass was melted and quenched between the crystal's faces, with springs to keep the crystal whole, on the learned potential NEP89, and then annealed on the learned potential PET-MAD, while a restraint kept the layers from polarising along the normal. This one was chosen from 8 that r²SCAN relaxed, by their energies, gaps, built-in fields and odd coordinations. r²SCAN aged it by keeping whichever of 140 local disturbances lowered it, and relaxed its atoms and its period. It is one model of many possible local structures. The disorder of so small a cell leaves a built-in field of about 0.5 V/nm in the film, in HSE06, which shifts its levels with depth.", "method": "Plane-wave PAW DFT in our DFT code, with waves that fade out about a cutoff of 510 eV and end at 561, the one k-point (¼, ¼, ¼) and 0.01 eV of Gaussian smearing. The meta-GGA r²SCAN and the screened hybrid HSE06 each relaxed all the atoms, at a fixed lattice. The learned potential PET-MAD, which knows no charge, relaxed 84 starts of the bare defect and 114 with the passivant, and proposed their forms. Rough neutral single points, and then the relaxed states' orbitals, suggested which charges could be stable with the Fermi level between about -0.2 and 4.2 eV on HSE06's scale below. No charge past ±4 was tried, nor past ±2 in a cell that differs from the clean one only by an O atom or an added H. r²SCAN relaxed the likeliest forms, and any that were built by rule, with the charge +2, +1, 0 or −1 when bare and +2, +1 or 0 with the passivant. In each charge that the bare defect or the passivated one held, it also relaxed any new form among the lowest two that another learned potential found from those forms and 32 or more distortions. For the bare and the passivated defect that search had two rounds, whose starts and forms are counted together, repeats included. The second had more and other distortions, and handed up to twice as many forms to r²SCAN. HSE06 relaxed the lowest of them, and further starts. Each charge's lowest state was then solved again with a free spin and a search for lower electronic states. A charge counts only if it stays at the defect, and its periodic images are removed by this study's own solution of Komsa and Pasquarello's model for layered dielectrics. The single points are only of the charges that HSE06 holds. So small a cell can't show a shallow level. A layer's band edges are calculated apart, in the same functional on a k-mesh, and lined up by the potential at its inner atoms. They are the bulk material's, and lack a thin layer's confinement, though a monolayer's are those of the lone sheet. A crystal's have r²SCAN's shift from spin–orbit coupling, which nothing else has, and a glass's lie in the tails of its bands. No energy has vibrations or temperature.", "known_errors": "Against 10 measured activation energies of H₂'s reaction with dangling bonds and of the H's loss, with zero-point terms, HSE06 was 0.35 eV off on average (16% of their size). That missed our marks, but beat predicting no change between like cases. The others' mean misses were: HISS 0.36 eV (17%), r²SCAN 0.39 eV (18%). At the Si and Ge of a channel, its barriers counted from H₂ in the gas were on average 0.33 eV too low (21%), and its energies to free an H atom 0.48 eV too high (18%). Some of the measured barriers count from H₂ dissolved in the oxide, which could move that first error by 0.1 eV (6%) either way. Those are all in Si, SiGe, SiC or SiO₂, and no other material's, passivant's or step's energy was checked. r²SCAN's anharmonic X–H stretches were on average 2.6% from 12 measured ones, some of them on free surfaces. That failed our check, as it did no better between like cases than predicting no change. Against 10 measured levels of dangling bonds at Si and SiC under SiO₂, HSE06 was 0.58 eV off on average (28% of the gap). That failed our check, as it did no better between like cases than predicting no change. On Si its +1/0 levels were on average 0.31 eV too low (28%), and its 0/−1 levels 0.13 eV too high (12%). On SiC those of a C adatom over a second-layer C, which may not be the measured centre, were 2.01 eV too high (62%). Against 46 measured levels of main-group defects in bulk crystals, placed in the middle of such stacks' channels, HSE06 gave a value for 43, and was 0.13 eV off on average (7% of the gap). That missed our marks, but beat predicting no change between like cases. Against 24 measured levels of transition metals placed likewise, HSE06 was 0.18 eV off on average (13% of the gap). That passed our check. Against 9 measured levels in insulators, which are less surely assigned, HSE06 gave a value for 7, and was 0.54 eV off on average (8% of the insulator's calculated gap), mostly too low. That missed our marks, but beat predicting no change between like cases. Against 36 measured valence offsets at insulators, HSE06 was 0.73 eV off on average (36% of their size), mostly too low. That missed our marks, but beat predicting no change between like cases. HSE06's isotropic hyperfine couplings were a median of 22% from 9 measured ones. That missed our marks, but beat predicting no change between like cases. A 4×4 k-mesh moved r²SCAN's formation energies of seven defects by up to 0.03 eV (about 1%) in a stack on Si that is 12 Å wide, and a Si vacancy's by 0.18 eV (about 5%) in one of 11 Å. The search for forms had one round unless the method says two, and it can miss a lower one, above all in a glass. After one round, a harder search put some charge over 0.1 eV lower in r²SCAN in 18 of 70 random defects, by 0.55 eV on average (19% of those formation energies) and up to 1.3. After two, a third round did so in 8 of 50 others, by 0.47 eV on average (23% of those formation energies) and up to 1.0. A state with fewer than two unpaired electrons had our DFT code's light search for lower electronic states, and its standard one lowered none of 180 such states. In 139 defects, VASP's r²SCAN levels on the same structures differed by 0.02 eV on average (0.8% of the first layer's HSE06 gap). In 73 cases drawn at random, a wider search from another seed found a passivated form over 0.1 eV lower in r²SCAN for 21, by up to 3.44 eV (74% of its binding energy). In 69 cases, VASP's r²SCAN binding energy on the same structures differed by 0.03 eV on average (0.5%).", "notes": ["No binding energy is given at the valence edge in HSE06 and HISS. There the bare cell alone has put two holes into a further bond between the stack's own O atoms, as the oxides of Hf and In can by themselves, so that gain would pass for the passivant's doing. The two cells' effects on the gap may differ for the same reason.", "The lone interstitial: In HSE06's charge +1 it brings the new bond O84–H231.", "Bare: In HSE06's charge +2 the stack's own anions have bonded to each other (O194–O216), which takes two holes. A level that makes such a bond may be the stack's own, and the search reaches it beside only some defects.", "With the passivant: Other charges were tried only in r²SCAN, which gave none that HSE06 took up. This cell can't show a shallow level.", "The interstitial H that some binding energies count from isn't at the named place in every charge. In HSE06 its charge +1 lies 3.9 Å into the bixbyite In₂O₃."], "conventions": "Edges, levels and orbitals count from each functional's own valence edge of bixbyite In₂O₃, where that layer comes nearest to the bare defect, though a lone interstitial inside that layer counts from the edge at its own place. A built-in field makes that edge vary with depth, which moves any energy that changes the charge. A binding energy is what it takes to remove the passivant, and a reaction energy is negative where passivation gives energy off. An energy at an edge or at mid-gap has the Fermi level there in bixbyite In₂O₃, and each defect in its lowest held charge. Atoms keep their numbers in the clean stack, added ones follow those, and z runs across the layers. Each near atom is at its periodic image nearest the defect, so a bond may cross the cell's edge. An IAO charge is an atom's charge in our DFT code's intrinsic atomic orbitals.", "band_edges_eV": {"HSE06": {"bixbyite In₂O₃": {"valence": 0.0, "conduction": 2.6}, "amorphous Al₂O₃": {"valence": -0.16, "conduction": 5.27}}, "HISS": {"bixbyite In₂O₃": {"valence": 0.0, "conduction": 3.55}, "amorphous Al₂O₃": {"valence": -0.24, "conduction": 6.26}}, "TASK": {"bixbyite In₂O₃": {"valence": 0.0, "conduction": 2.67}, "amorphous Al₂O₃": {"valence": -0.12, "conduction": 6.0}}, "r²SCAN": {"bixbyite In₂O₃": {"valence": 0.0, "conduction": 1.67}, "amorphous Al₂O₃": {"valence": -0.04, "conduction": 4.33}}, "G₀W₀ from HSE06, in the bulk crystal, on HSE06's scale, with no like correction to the defect's levels": {"known_error": "G₀W₀'s edges aren't shown to be better than the hybrids'. It has no vertex terms or vibrations, its gap of Si is 1.41 eV, or 26% over the 1.12 measured at room temperature, and a start from r²SCAN made seven crystals' gaps 6 to 15% narrower.", "bixbyite In₂O₃": {"valence": -0.86, "conduction": 2.54}}}, "binding_energy_eV": {"against a free H atom": {"with both in charge +1": {"HSE06": 5.32, "HISS": 5.62, "r²SCAN": 5.07}, "at the valence edge": {"r²SCAN": 5.07}, "at mid-gap": {"HSE06": 4.81, "HISS": 5.11, "r²SCAN": 4.44}, "at the conduction edge": {"HSE06": 3.51, "HISS": 3.34, "r²SCAN": 3.6}}, "against interstitial H, as found at one place 7.3 Å into the bixbyite In₂O₃": {"at the valence edge, where HSE06 gives that the charge +1": {"r²SCAN": 0.76}, "at mid-gap, where HSE06 gives that the charge +1": {"HSE06": 1.04, "r²SCAN": 0.96}, "at the conduction edge, where HSE06 gives that the charge +1": {"HSE06": 1.04, "r²SCAN": 0.96}}}, "reaction_energy_at_mid-gap_eV": {"exchanging atoms with H₂ molecules": {"HSE06": -2.54, "HISS": -2.85, "r²SCAN": -2.1}}, "effect on the gap of bixbyite In₂O₃": {"bare, it has a deep level in the gap; with the passivant, it has the charge +1 across the gap, as a fixed charge or an ionised donor": ["HSE06", "HISS", "r²SCAN"]}, "lowest_held_charges_as_the_Fermi_level_rises_through_that_gap": {"bare": {"HSE06": ["+2", "+1", "0"], "HISS": ["+2", "+1", "0"], "TASK": ["+1", "0"], "r²SCAN": ["+1", "0"]}, "passivated": {"HSE06": ["+1"], "HISS": ["+1"], "r²SCAN": ["+1"]}}, "charge_transition_levels_eV": {"bare": {"+2/+1": {"HSE06": 0.77, "HISS": 1.17, "TASK": -0.37}, "+1/0": {"HSE06": 0.79, "HISS": 1.26, "TASK": 0.17, "r²SCAN": 0.2}}, "passivated": "No deep level was found."}, "agreement_of_the_functionals": {"spread_of_the_binding_energy_at_mid-gap": "0.67 eV, or 14% of HSE06's binding energy", "all_give_the_reaction_with_the_elements_one_sign": true, "all_give_one_effect_on_the_gap": true}, "bare_at_mid-gap_in_HSE06": [{"charge": "0", "net_spin_moment_mu_B": 0, "atoms": [{"atom": "Al231", "bonds_angstrom": {"O99": 1.823, "O205": 1.852, "O98": 1.886, "O216": 1.985, "O118": 2.025}, "iao_charge": 1.28}], "new_bonds_angstrom": {"O98–Al231": 1.89, "O99–Al231": 1.82, "O118–Al231": 2.02, "Al130–O219": 1.96, "O205–Al231": 1.85, "O216–Al231": 1.98}, "largest_move_of_a_host_atom_angstrom": {"within 5 Å": 0.81, "beyond": 0.23}, "included_correction_for_periodic_images_eV": 0.0}], "passivated_in_HSE06": [{"charge": "+1", "net_spin_moment_mu_B": 0, "atoms": [{"atom": "Al231", "bonds_angstrom": {"O99": 1.805, "O205": 1.83, "O98": 1.906, "O118": 1.955, "O216": 1.975}, "iao_charge": 1.29}, {"atom": "H232", "bonds_angstrom": {"O205": 0.99}, "iao_charge": 0.38}, {"atom": "In48", "bonds_angstrom": {"O172": 2.064, "O100": 2.067, "O114": 2.11, "O97": 2.145}, "bond_angles_degrees": [93.4, 95.9, 104.5, 107.1, 114.0, 132.4], "iao_charge": 1.27, "iao_charge_in_the_clean_stack": 1.26}, {"atom": "O193", "bonds_angstrom": {"Al151": 1.734, "Al147": 1.747}, "bond_angles_degrees": [170.9], "iao_charge": -0.92, "iao_charge_in_the_clean_stack": -0.91}, {"atom": "O115", "bonds_angstrom": {"Al151": 1.787, "Al134": 1.844, "Al140": 1.844}, "bond_angles_degrees": [108.3, 114.1, 123.9], "iao_charge": -0.88, "iao_charge_in_the_clean_stack": -0.9}, {"atom": "Al161", "bonds_angstrom": {"O217": 1.724, "O201": 1.774, "O230": 1.795, "O224": 1.813}, "bond_angles_degrees": [82.7, 100.7, 105.3, 110.1, 123.2, 125.5], "iao_charge": 1.35, "iao_charge_in_the_clean_stack": 1.34}, {"atom": "Al140", "bonds_angstrom": {"O227": 1.696, "O224": 1.729, "O203": 1.758, "O115": 1.844}, "bond_angles_degrees": [89.8, 99.4, 109.5, 113.6, 118.6, 120.8], "iao_charge": 1.35, "iao_charge_in_the_clean_stack": 1.31}, {"atom": "O205", "bonds_angstrom": {"H232": 0.99, "Al231": 1.83, "In46": 2.151}, "bond_angles_degrees": [99.2, 118.3, 141.8], "iao_charge": -0.78, "iao_charge_in_the_clean_stack": -0.85}], "new_bonds_angstrom": {"O98–Al231": 1.91, "O99–Al231": 1.81, "O115–Al140": 1.84, "O118–Al231": 1.95, "Al130–O219": 1.91, "O205–Al231": 1.83, "O205–H232": 0.99, "O216–Al231": 1.98}, "broken_bonds_angstrom": {"In48–O193": 2.71, "O115–Al161": 2.4, "Al140–O205": 3.82, "Al164–O171": 2.76}, "largest_move_of_a_host_atom_angstrom": {"within 5 Å": 1.26, "beyond": 0.55}, "included_correction_for_periodic_images_eV": 0.03, "near_atoms_angstrom": {"O205": [0.63, 0.46, -0.21], "Al231": [-0.82, -0.51, -0.76], "H232": [0.82, 0.51, 0.76], "O216": [-2.18, 0.33, 0.41], "O98": [0.23, -1.66, -1.85], "O118": [-1.58, -2.02, 0.22], "O99": [-1.57, 0.45, -2.09], "O219": [0.76, -2.43, 1.06], "O171": [1.68, 0.41, 2.16], "In46": [2.07, 1.89, -0.92], "Al127": [-2.37, -1.01, 1.49], "Al160": [1.73, -1.35, 2.06], "O116": [-0.97, -0.91, 2.72], "O227": [-1.34, 3.06, 0.19], "In44": [-2.87, 1.96, -0.73], "O224": [-1.56, 1.81, 2.77], "Al159": [-0.8, 0.55, 3.67], "Al140": [-1.05, 3.2, 1.86], "Al156": [3.23, 1.33, 2.01], "O206": [2.66, 2.91, 0.83], "O117": [4.02, 0.48, 0.62], "O203": [0.58, 3.37, 2.48], "O100": [3.4, 3.35, -1.98], "O230": [-2.11, 0.75, 4.83], "O114": [2.88, -4.54, 0.45], "O172": [-4.13, 3.46, 0.29], "Al161": [-2.59, 2.35, 4.16], "O115": [-2.4, 4.19, 2.63], "Al147": [3.69, -3.77, 2.08], "Al151": [-3.5, 4.75, 1.34], "In48": [4.34, 4.39, -0.45], "O201": [-1.67, 3.64, 4.95], "O217": [-4.31, 2.23, 4.24], "Al134": [-1.85, -4.91, 4.04], "O97": [-4.78, -4.47, -1.81], "O193": [-4.91, -4.49, 1.75]}}], "hydrogen's_vibrations_in_r²SCAN": {"charge": "+1", "stretches_with_only_that_bond's_atoms_moving_per_cm": [{"bond": "O205–H232", "length_angstrom": 0.992, "with_H": {"harmonic": 3140, "anharmonic_fundamental": 2781}, "with_D": {"harmonic": 2286, "anharmonic_fundamental": 2099}}], "harmonic_modes_of_its_H_with_all_other_atoms_held_per_cm": [777, 1215, 3048], "their_zero_point_energy_eV": {"H": 0.312, "D": 0.221}}, "higher_forms_with_the_passivant": {"charge +1": {"HSE06": [{"eV_higher": 0.18, "net_spin_moment_mu_B": 0, "new_bonds_angstrom": {"O98–Al231": 1.78, "O99–Al231": 1.8, "O118–Al231": 1.86, "Al130–O219": 1.9, "O205–Al231": 1.82, "O216–H232": 0.98}, "broken_bonds_angstrom": {"Al164–O171": 2.42}}], "r²SCAN": [{"eV_higher": 0.07, "net_spin_moment_mu_B": 0, "new_bonds_angstrom": {"O98–Al231": 1.78, "O99–Al231": 1.8, "O118–Al231": 1.87, "Al130–O219": 1.91, "O205–Al231": 1.82, "O216–H232": 0.98}, "broken_bonds_angstrom": {"Al164–O171": 2.38}}, {"eV_higher": 0.31, "net_spin_moment_mu_B": 0, "new_bonds_angstrom": {"O98–Al231": 1.87, "O99–Al231": 1.81, "O118–Al231": 1.98, "Al130–O219": 1.93, "Al140–O216": 2.16, "O171–H232": 1.04, "O205–Al231": 1.92, "O216–Al231": 2.0}, "broken_bonds_angstrom": {"Al164–O171": 2.83}}, {"eV_higher": 0.48, "net_spin_moment_mu_B": 0, "new_bonds_angstrom": {"O98–Al231": 1.83, "O99–Al231": 1.77, "O205–Al231": 1.81, "O216–Al231": 1.85, "O219–H232": 0.98}}, {"eV_higher": 0.53, "net_spin_moment_mu_B": 0, "new_bonds_angstrom": {"O98–Al231": 1.84, "O99–Al231": 1.77, "Al133–O230": 2.23, "Al139–O204": 2.02, "O205–Al231": 1.82, "O216–Al231": 1.85, "O219–H232": 0.98}, "broken_bonds_angstrom": {"Al128–O204": 2.79, "Al133–O196": 2.86}}, {"eV_higher": 0.73, "net_spin_moment_mu_B": 0, "new_bonds_angstrom": {"O98–Al231": 1.83, "O99–Al231": 1.76, "O205–Al231": 1.86, "O216–Al231": 1.84, "O219–H232": 0.99}}]}}, "charges_tried_and_not_held_with_the_passivant": {"r²SCAN": {"+2": "the charge or a change of bonds went elsewhere in the stack", "0": "an electron lay in the stack's own empty states, wholly or in part"}}, "run_times": ["r²SCAN relaxation in our DFT code, 69 runs (230 to 231 atoms): 50 to 1,500 s each on 16 vCPUs (AMD EPYC, AMD EPYC 9755, Intel Xeon, Intel Xeon 6975P-C, Intel Xeon Platinum 8488C).", "search of the defect's forms with the learned potential PET-MAD, 6 runs (230 to 231 atoms): 178 to 593 s each on 16 vCPUs (AMD EPYC, Intel Xeon).", "r²SCAN single point with a search for lower states in our DFT code, 8 runs (230 to 231 atoms): 100 to 242 s each on 16 vCPUs (AMD EPYC, AMD EPYC 9755, Intel Xeon, Intel Xeon 6975P-C).", "r²SCAN rough single points on the proposed forms in our DFT code, 19 runs (230 to 231 atoms): 17 to 190 s each on 16 vCPUs (AMD EPYC, AMD EPYC 9755, Intel Xeon, Intel Xeon 6975P-C, Intel Xeon Platinum 8375C).", "relaxations with a learned potential, and not DFT, 12 runs (230 to 231 atoms): 6 to 22 s each on one shared H100.", "HSE06 relaxation in our DFT code, 8 runs (230 to 231 atoms): 186 to 1,536 s each on 16 vCPUs (AMD EPYC, AMD EPYC 9755, Intel Xeon).", "HSE06 single point with a search for lower states in our DFT code, 5 runs (230 to 231 atoms): 371 to 1,272 s each on 32 vCPUs (AMD EPYC, AMD EPYC 9755, Intel Xeon).", "HISS single point with a search for lower states in our DFT code, 5 runs (230 to 231 atoms): 462 to 1,940 s each on 32 vCPUs (AMD EPYC, Intel Xeon).", "TASK single point with a search for lower states in our DFT code, 4 runs (230 atoms): 94 to 357 s each on 16 vCPUs (AMD EPYC, Intel Xeon).", "r²SCAN displacements of hydrogen in our DFT code (231 atoms): 600 s on 16 vCPUs (Intel Xeon).", "HSE06 relaxation in our DFT code, 5 runs (231 atoms): 11 to 20 s each on one H200.", "HSE06 single point with a search for lower states in our DFT code, 3 runs (231 atoms): 27 to 30 s each on one H200."]}